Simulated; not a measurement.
{"formula": "C26H24Cl6N2O2Pt", "space_group": "P-1", "property": "refractive index and optical absorption", "method": {"name": "r²SCAN+rVV10 by independent particles, moved to HSE06's gap, without excitons, local fields, phonons or spin–orbit coupling", "program": "dft", "known_error": "In our tests on three crystals of molecules or rare-gas atoms the refractive index was 6 to 9% too high, partly because their relaxed cells are denser than the measured ones."}, "notes": ["If p, d or f levels of Pt form a band edge, spin–orbit coupling mixes them, which can brighten a weak or forbidden transition, though not one that parity forbids, and can shrink the spread between polarisations.", "If this gap lies between the filled and the empty d levels of Pt, excitations within that shell can absorb light far below it.", "The onsets rest on HSE06's gap, which is too narrow in such crystals, and leave out excitons, which lower a real edge and so take back much of that error, or reverse it. In our two tests, that gap lay 0.3 and 0.4 eV above the measured edge of absorption.", "Coordinates of k are in the reciprocal axes of the conventional cell.", "The remaining notes are on the crystal's structure and ground state.", "In a crystal of molecules, the gap in r²SCAN+rVV10 was typically 35 to 45% narrower than by G₀W₀ in our tests."], "caution": "Some of these results are doubtful; see the notes after them.", "values": {"refractive_index_at_long_wavelengths": 1.96, "electronic_permittivity": 3.86, "refractive_index_at_589_nm": 2.08, "refractive_index_at_589_nm_by_polarisation": {"at 22° from a": 1.77, "at 43° from c": 2.1, "at 28° from b": 2.33}, "birefringence_at_long_wavelengths": 0.453, "birefringence_at_589_nm": 0.564, "abbe_number": 9.3, "onset_of_direct_absorption_at_1_per_μm_eV": 2.99, "onset_above_band_gap_eV": 0.16, "onset_of_direct_absorption_at_10_per_μm_eV": 3.36, "direct_absorption_at_589_nm_per_μm": 0, "efficiency_of_an_ideal_solar_cell_0.5_μm_thick_by_direct_absorption_percent": 4.7}, "structure": {"cell": {"a": 7.064, "b": 9.326, "c": 10.74, "alpha": 77.29, "beta": 73.89, "gamma": 79.16}, "sites": [["N", "2i", 0.3544, 0.5149, 0.2707], ["H", "2i", 0.1087, 0.2699, 0.6836], ["H", "2i", 0.1282, 0.4781, 0.7838], ["H", "2i", 0.1414, 0.1697, 0.4829], ["H", "2i", 0.1848, 0.7326, 0.7631], ["H", "2i", 0.2487, 0.1937, 0.2371], ["H", "2i", 0.2859, 0.9655, 0.6273], ["H", "2i", 0.3919, 0.4228, 0.1062], ["H", "2i", 0.3349, 0.2608, 0.9409], ["H", "2i", 0.4153, 0.6055, 0.2071], ["H", "2i", 0.4132, 0.9853, 0.3824], ["H", "2i", 0.4273, 0.7781, 0.2778], ["H", "2i", 0.4606, 0.7967, 0.0281], ["Pt", "1a", 0, 0, 0], ["C", "2i", 0.1634, 0.3703, 0.6228], ["C", "2i", 0.1745, 0.4854, 0.6777], ["C", "2i", 0.2048, 0.2667, 0.4218], ["C", "2i", 0.2218, 0.3802, 0.4831], ["C", "2i", 0.2379, 0.7412, 0.6571], ["C", "2i", 0.2415, 0.6193, 0.599], ["C", "2i", 0.2635, 0.2792, 0.2864], ["C", "2i", 0.2968, 0.5095, 0.4031], ["C", "2i", 0.2954, 0.8722, 0.5801], ["C", "2i", 0.3069, 0.6325, 0.4595], ["C", "2i", 0.3406, 0.4061, 0.2125], ["C", "2i", 0.3646, 0.8835, 0.4433], ["C", "2i", 0.3723, 0.7653, 0.3836], ["O", "2i", 0.4607, 0.2924, 0.9364], ["Cl", "2i", 0.0093, 0.7443, 0.0186], ["Cl", "2i", 0.1076, 0.9578, 0.1931], ["Cl", "2i", 0.3314, 0.9826, 0.8797]], "relaxed_in": "r²SCAN+rVV10", "starting_structure": "a measured one from the Crystallography Open Database"}, "ground_state": {"method": "r²SCAN+rVV10", "program": "dft", "energy_above_hull_meV_per_atom": 146, "magnetic_order": "none"}, "notes_on_the_results": {"notes": ["Every transition is moved up by 0.72 eV, which makes the least direct gap 2.88 eV, as in HSE06. The band gap in HSE06 is 2.83 eV, and without phonons nothing is absorbed between the two.", "The transition across r²SCAN+rVV10's least direct gap, at a point near k = (0.32, 0, −0.19), is weak: its Kane energy 2|p|²/m is 0.01 eV, as a mean over polarisations. The first transition at that point whose mean Kane energy is 1 eV or more lies 2.03 eV higher.", "Some polarisation reaches 1 per μm at 2.91 eV, and at 3.34 eV all of them do, a spread of 0.43 eV. The first polarisation lies at 37° from b and the last at 47° from c, 79° apart. In between, the strongest absorption falls back to 1.2 per μm, at 3.30 eV.", "Up to 10 eV, the mean ε₂, smoothed by 0.1 eV, has 6 peaks, of which the lowest in energy and the most prominent are 2.9 at 3.5 eV, 4.3 at 4.3 eV, 4.3 at 5.0 eV and 5.1 at 6.0 eV.", "Sunlight (AM1.5G) offers 2.9 mA/cm² above the band gap of 2.83 eV, of which a film 500 nm thick on a mirror, with no reflection at its front, absorbs 2.0. With only the radiative loss of a perfect absorber with that gap, a film's efficiency would be 4.7%.", "Spin–orbit coupling, which is left out, widens the least direct gap by 0.05 eV, and may move the onsets by as much."]}, "run_times": {"this_property": ["HSE06 single point with band energies (61 atoms, 18 k-points, bands at 8 k-points): 48 s on 32 vCPUs (Intel Xeon).", "r²SCAN+rVV10 single point with independent-particle optics (61 atoms, 24 k-points, 264 bands, k·p interpolation between the k-points): 46 s on 16 vCPUs (Intel Xeon).", "r²SCAN+rVV10 single point with independent-particle optics (61 atoms, 24 k-points, 1 k-point for the optics, 86 empty bands): 52 s on 16 vCPUs (Intel Xeon).", "Together these used 52 vCPU-minutes."]}}